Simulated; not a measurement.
{"formula": "SnSbBS4", "space_group": "P2_1", "property": "Mössbauer parameters", "of": {"nucleus": "119Sn"}, "method": {"name": "r²SCAN+rVV10", "program": "dft", "known_error": "In our tests its isomer shifts missed 27 measured ones by 0.12 mm/s on average, and its splittings were typically a quarter off, and too large for tin(II)."}, "notes": ["The parameters are for atoms at rest. Velocities are for the γ ray of 23.87 keV. The splitting has the sign of eQVzz, for the excited level's tabulated quadrupole moment Q of −132 mb (Stone, IAEA, INDC(NDS)-0833, 2021).", "The isomer shift is against CaSnO₃ or SnO₂, from the density at the nucleus by a straight line that is fitted to the measured shifts of 27 sites. How well it ranks similar crystals hasn't been tested.", "Spin–orbit coupling is left out, which can move the gradients at and beside Sn and Sb. In our tests it moved some heavy elements' by next to nothing, and Bi's in Bi₂Se₃ by over half.", "The remaining notes are on the crystal's structure and ground state.", "The gap in r²SCAN+rVV10 is typically 20 to 30% too narrow, by our tests."], "values": {"sites": {"Sn": {"isomer_shift_mm_per_s": 3.51, "quadrupole_splitting_mm_per_s": 1.02, "Vzz_1e21_V_per_m2": -12.1, "asymmetry": 0.3, "Vzz_axis": "at 52° to its shortest bond (to S)"}}}, "structure": {"cell": {"a": 5.976, "b": 6.22, "c": 9.264, "beta": 108.03}, "sites": [["Sn", "2a", 0.2311, 0, 0.4376], ["Sb", "2a", 0.1975, 0.9277, 0.8389], ["B", "2a", 0.3386, 0.4254, 0.8007], ["S", "2a", 0.0586, 0.4209, 0.8367], ["S", "2a", 0.0884, 0.411, 0.4205], ["S", "2a", 0.4872, 0.1786, 0.7814], ["S", "2a", 0.4945, 0.6712, 0.7931]], "relaxed_in": "r²SCAN+rVV10", "starting_structure": "a guess, made by putting other elements into another crystal's structure, and relaxing or resizing it with learned potentials"}, "ground_state": {"method": "r²SCAN+rVV10", "program": "dft", "energy_above_hull_meV_per_atom": 0, "magnetic_order": "none"}, "notes_on_the_results": {"notes": ["By Löwdin's projections, Sn's valence shell holds 1.85 s and 1.66 p electrons, of which the p orbital along the axis of Vzz holds 0.65 electrons, and the two across it 0.50 each on average. These counts move charge from anions to cations, so they compare only between sites with like neighbours, and to about 0.03 electron. In our tests an imbalance of under 0.2 electron followed the gradient poorly. In a few test crystals an s electron was worth about +3.6 mm/s of shift, and a p electron −0.4."]}, "run_times": {"this_property": ["r²SCAN+rVV10 single point with electric field gradients (14 atoms, 120 k-points): 12 s on 16 vCPUs (AMD EPYC).", "r²SCAN+rVV10 single point (14 atoms, 120 k-points): 21 s on 16 vCPUs (AMD EPYC).", "Together these used 8.8 vCPU-minutes."]}}